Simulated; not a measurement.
{"formula": "Cs2NaIrF6", "space_group": "R-3m", "property": "electric field gradients and quadrupole couplings", "method": {"name": "r²SCAN", "program": "dft", "known_error": "These runs use's own PAW data, which differ from the ground state's."}, "notes": ["The gradients are for atoms at rest. Vzz is the tensor's principal value of largest size. A coupling is the size of eQVzz/h, for the isotope's tabulated quadrupole moment Q (Stone, IAEA, INDC(NDS)-0833, 2021). A site's number counts its element's sites in the structure's order.", "Spin–orbit coupling is left out, which can move the gradients at and beside Ir. In our tests it moved some heavy elements' by next to nothing, and Bi's in Bi₂Se₃ by over half.", "The remaining notes are on the crystal's structure and ground state.", "In our tests on compounds of Rh, Ir, Pd, Pt or Au with oxygen or a halogen, the gap in r²SCAN was typically 30 to 50% narrower than HSE06's, which may itself be too wide.", "With spin–orbit coupling a gap in r²SCAN is usually too narrow, so it needn't be nearer the real one than the gap without."], "values": {"sites": {"Cs1": {"Vzz_1e21_V_per_m2": 1.5, "asymmetry": 0.0, "isotope": "133Cs", "quadrupole_coupling_size_MHz": 0.124, "highest_NQR_line_MHz": 0.027}, "Cs2": {"Vzz_1e21_V_per_m2": 2.37, "asymmetry": 0.0, "isotope": "133Cs", "quadrupole_coupling_size_MHz": 0.197, "highest_NQR_line_MHz": 0.042}, "Na": {"Vzz_1e21_V_per_m2": -0.011, "asymmetry": 0.0, "isotope": "23Na", "quadrupole_coupling_size_MHz": 0.029, "highest_NQR_line_MHz": 0.014}, "Ir1": {"Vzz_1e21_V_per_m2": -1.43, "asymmetry": 0.0, "Vzz_axis": "along c", "isotope": "191Ir", "quadrupole_coupling_size_MHz": 28.1, "highest_NQR_line_MHz": 14.1}, "Ir2": {"Vzz_1e21_V_per_m2": 3.44, "asymmetry": 0.0, "Vzz_axis": "along c", "isotope": "191Ir", "quadrupole_coupling_size_MHz": 67.8, "highest_NQR_line_MHz": 33.9}, "F1": {"Vzz_1e21_V_per_m2": 14.9, "asymmetry": 0.07}, "F2": {"Vzz_1e21_V_per_m2": 14.8, "asymmetry": 0.0}}}, "structure": {"cell": {"a": 6.271, "c": 30.773}, "sites": [["Cs", "6c", 0, 0, 0.1277], ["Cs", "6c", 0, 0, 0.2846], ["Na", "6c", 0, 0, 0.4045], ["Ir", "3a", 0, 0, 0], ["Ir", "3b", 0, 0, 0.5], ["F", "18h", 0.1465, 0.8535, 0.4595], ["F", "18h", 0.1539, 0.8461, 0.0369]], "relaxed_in": "r²SCAN", "starting_structure": "a calculated one from the Open Quantum Materials Database"}, "ground_state": {"method": "r²SCAN", "program": "dft", "energy_above_hull_meV_per_atom": 0, "magnetic_order": "none"}, "notes_on_the_results": {"notes": ["By Löwdin's projections in the DFT code, Ir1's d orbitals hold 7.15 electrons, and dxy + dx²−y² − (dxz + dyz)/2 − dz² is −0.06, with z along the axis of Vzz; Ir2's d orbitals hold 7.19 electrons, and dxy + dx²−y² − (dxz + dyz)/2 − dz² is +0.14, with z along the axis of Vzz. These counts move charge from anions to cations, so they compare only between sites with like neighbours, and to about 0.03 electron. A positive imbalance makes Vzz more positive, but uneven p orbitals, which aren't counted, often outweigh it.", "The gradient at Ir1 and Ir2 is less sure than the known error says."]}, "run_times": {"this_property": ["r²SCAN single point with electric field gradients (20 atoms, 108 k-points): 20 s on 4 vCPUs (Intel Xeon).", "r²SCAN single point (20 atoms, 108 k-points): 27 s on 4 vCPUs (Intel Xeon).", "Together these used 3.1 vCPU-minutes."]}}